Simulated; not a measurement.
{"formula": "Gd2MgIrO6", "space_group": "P2_1/c", "property": "lattice thermal conductivity", "of": {"temperature_K": 600}, "method": {"name": "the phonons' Boltzmann equation with three-phonon, four-phonon and isotope scattering but none by electrons or spins, and wave-like tunnelling between branches, on forces from r²SCAN", "program": "The DFT code, phono3py 4.13 and FourPhonon 1.3, with our own scripts for the force constants", "known_error": "Our test against measurement left out runs that failed such a check."}, "notes": ["The crystal is taken as perfectly ordered, and any mixing of its elements on one kind of site, as in a solid solution, would usually lower the conductivity, and greatly if their masses differ widely.", "The forces are those of the ferrimagnetic state that was calculated, at 0 K. Heat that the spins carry is left out, and so is their scattering of phonons. That scattering would lower the lattice's part, above all where the spins are disordered. In our test at 300 K, MnF₂, MnO and MnTe, and NiO and Fe₂O₃ with a U, came out at 0.7 to 1.4 times their measured conductivities, but Cr₂O₃ at 3.4 times.", "As calculated, the crystal has no gap, or one of under 0.1 eV. Heat that electrons carry, which is most of a good metal's, is left out, and so is their scattering of phonons.", "Wavevectors q are in the reciprocal axes of the conventional cell.", "The values leave out spin–orbit coupling.", "The remaining notes are on the crystal's structure and ground state.", "The ground state's two gaps alone don't show whether spin–orbit coupling has inverted the bands.", "The magnetic orders were compared without spin–orbit coupling, which is strong on Ir, and can change which is lowest.", "r²SCAN can choose the wrong magnetic order, or give one to a crystal that really has none."], "caution": "Some of these results are doubtful; see the notes after them.", "values": {"conductivity_W_per_m_K": null}, "structure": {"cell": {"a": 5.354, "b": 5.706, "c": 9.354, "beta": 125.04}, "sites": [["Gd", "4e", 0.2704, 0.0707, 0.7475], ["Mg", "2a", 0, 0, 0], ["Ir", "2d", 0.5, 0, 0.5], ["O", "4e", 0.1426, 0.0354, 0.2529], ["O", "4e", 0.2466, 0.6988, 0.0569], ["O", "4e", 0.3719, 0.2024, 0.0562]], "relaxed_in": "r²SCAN", "starting_structure": "a calculated one from the Materials Project"}, "ground_state": {"method": "r²SCAN", "program": "dft", "energy_above_hull_meV_per_atom": 13, "magnetic_order": "ferrimagnetic", "kind_of_order_is_decided_in_this_method": false}, "notes_on_the_results": {"notes": ["The conductivity isn't settled, since the fitted force constants miss the harmonic forces by 5.8%, where the limit is 5%. That is a failure of the fit, which in a magnet or a metal can come of the electrons changing their state as the atoms move.", "The fitted force constants miss the cubic forces by 36.5%, where the limit is 25%. That is a failure of the fit, which in a magnet or a metal can come of the electrons changing their state as the atoms move. The solution itself came to 2.69 W/(m K), as a mean over directions. That and the figures below may be far off, and count as no values. The force constants were fitted to the forces in 70 randomly displaced supercells, without the long-range forces of Born charges, for which the crystal's gap in r²SCAN is too narrow.", "By direction, the solution came to 2.67 W/(m K) along a, 2.62 along b and 2.91 along c, and its principal values are 2.55, 2.62 and 2.91. The lowest lies along the normal to b and c.", "The heat capacity is 3.32 MJ/(m³ K). In displacements as large as classical thermal motion's, the cubic forces are 24% of the harmonic ones. The strongest bonds set that figure, which says little of a loosely held atom. Over all the modes, most of which carry little heat, the phonons' widths are on average 4.3% of their frequencies. Four-phonon collisions make 7% of the scattering of those that carry the heat.", "Half of the heat is carried by phonons below 51 cm⁻¹, and nine tenths below 145, in a spectrum that reaches 679. Half is carried by free paths of over 25 nm, in modes that hold 0.42% of the heat capacity. Half is carried by phonons that are faster than 2.6 km/s, and half by those that live longer than 7.5 ps. These medians follow whichever modes still carry the heat, so more scattering can raise them.", "By frequency, in steps of 50 cm⁻¹ from zero, the shares of the heat are 48, 37, 6, 2, 1 and 1%, with 5% above 300. By branch, counted from the lowest at each wavevector, the first 6 carry 24, 24, 30, 4, 2 and 1%, and the other 54 together 15%.", "These are the 8 modes with the largest shares of the heat on this mesh of 315 wavevectors, each with its number of equivalent wavevectors, its frequency, speed and lifetime, and their joint share: branch 3 at q = (1/9, 0, −1/45), ×2, 41 cm⁻¹, 5.0 km/s, 26 ps, 5.4%; branch 3 at q = (1/9, 0, −2/9), ×2, 44 cm⁻¹, 4.9 km/s, 25 ps, 5.3%; branch 3 at q = (0, 1/7, 0), ×2, 45 cm⁻¹, 5.1 km/s, 15 ps, 3.9%; branch 3 at q = (0, 0, 1/5), ×2, 47 cm⁻¹, 5.0 km/s, 13 ps, 2.9%; branch 3 at q = (1/9, 1/7, −1/45), ×4, 61 cm⁻¹, 4.9 km/s, 7.5 ps, 2.8%; branch 3 at q = (0, 1/7, 1/5), ×4, 65 cm⁻¹, 4.5 km/s, 8.2 ps, 2.6%; branch 3 at q = (1/9, 1/7, −2/9), ×4, 64 cm⁻¹, 4.6 km/s, 7.3 ps, 2.4%; branch 1 at q = (0, 0, 1/5), ×2, 25 cm⁻¹, 2.9 km/s, 31 ps, 2.4%. The modes nearest Γ also stand for the longer waves that the mesh misses, so their shares, and those of the lowest frequencies, depend on the mesh.", "It would be 6% higher without four-phonon scattering, the same with one isotope of each element, and the same by relaxation times. Tunnelling between modes gives 16% of it, or 0.42 W/(m K), which is left out of the shares of the heat above. Our own correction for the longest sound waves, which phono3py's mesh samples poorly, gives 16% of the conductivity. In grains of 100 nm, whose walls scatter every phonon, it is 2.10 W/(m K), or 78% as much. That includes 0.42 W/(m K) of tunnelling, which was calculated again with the walls' scattering added to the modes' widths. Of the heat in those grains, tunnelling aside, half is carried below 61 cm⁻¹ and nine tenths below 166, and the lowest three branches carry 71%. With tunnelling, the conductivity within such a grain is 2.05 W/(m K) along a, 2.11 along b and 2.21 along c. Tunnelling isn't calculated again for the mean values without four-phonon scattering and with one isotope of each element, but is held at 0.42 W/(m K).", "By the fitted force constants, the lowest optical mode at Γ is 71 cm⁻¹, with 73% of its kinetic energy on Gd and 17% on Ir; and the lowest mode of the waves that double the cell, at q = (0, 0, 1/2), is 55 cm⁻¹, with 58% of its kinetic energy on Gd, 26% on Ir and 14% on O. A mode can be low because its atoms are heavy, so these shares needn't show which atom is held most loosely.", "At 600 K its phonons are strongly damped. Heat then also shifts their frequencies, which is left out, and can change the value by a third or more.", "A separate calculation of its harmonic spectrum, by frozen waves, found no imaginary mode at its own wavevectors.", "The remaining notes are on the crystal's structure and ground state.", "The magnetic order is undecided, since the lowest states are too close to rank with confidence.", "The gap depends on the order: in r²SCAN and on the same k-points, another state, with opposed spins and no net moment, has a gap that is 0.19 eV wider.", "Without a U, the gap in r²SCAN of a compound with moments on an open d shell can be several times too narrow."]}, "run_times": {"this_property": ["Drawing of randomly displaced supercells: 2 s on 4 vCPUs (AMD EPYC).", "r²SCAN single point, 74 runs (spin-polarised): from 78 s (60 atoms, 30 k-points) to 13 min (100 atoms, 48 k-points) on 16 vCPUs (AMD EPYC), summing to 5.1 h.", "phono3py and FourPhonon, phonon Boltzmann transport with three-phonon scattering and randomly sampled four-phonon processes, after a fit of force constants to given forces (20 atoms, 315 three-phonon q-points): 5.7 min on 16 vCPUs (Intel Xeon).", "Together these used 83 vCPU-hours."]}}